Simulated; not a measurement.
{"formula": "Ta4AlC3", "space_group": "P6_3/mmc", "property": "the elastic constants, and the bulk, shear and Young's moduli, in HSE06+D3", "method": {"name": "small strains in HSE06, starting from the crystal as relaxed in HSE06+D3", "program": "dft", "run_in": "HSE06+D3", "as_run": ["The DFT code strained the relaxed crystal in HSE06+D3. Its stresses are corrected for a coarse k-mesh by runs of r²SCAN+rVV10. r²SCAN+rVV10 has next to no gap there, so a second coarse mesh checks that correction."], "in_general": "The crystal is relaxed in HSE06, with D3 dispersion if its ground state is in HSE06+D3 or has layers, chains or molecules, and strained slightly along each independent direction, in its magnetic order. Each cell's atoms are relaxed on a coarse k-mesh, and r²SCAN's change of stress on a fine one corrects for that, except in magnetic, correlated or nearly gapless insulators. The moduli are Hill's means at 0 K. The DFT code relaxes the crystal and each strained cell's atoms, and gives the stresses. Our own scripts combine them and fit the constants.", "caveats": ["Two forms have this group. This is α, of the Ti₄AlN₃ type, and β is calculated apart."]}, "notes": ["The DFT code strained the relaxed crystal in HSE06+D3. Its stresses are corrected for a coarse k-mesh by runs of r²SCAN+rVV10. r²SCAN+rVV10 has next to no gap there, so a second coarse mesh checks that correction."], "caution": "Some of these results are doubtful; see the notes after them.", "values": {"bulk_modulus_in_HSE06+D3_in_GPa": 273, "shear_modulus_in_HSE06+D3_in_GPa": 180, "Young's_modulus_in_HSE06+D3_in_GPa": 443}, "structure": {"cell": {"a": 3.088, "c": 23.817}, "sites": [["Ta", "4e", 0, 0, 0.158], ["Ta", "4f", "1/3", "2/3", 0.0553], ["Al", "2c", "1/3", "2/3", 0.25], ["C", "2a", 0, 0, 0], ["C", "4f", "1/3", "2/3", 0.6082]], "relaxed_in": "HSE06+D3", "starting_structure": "a measured one from the Crystallography Open Database"}, "notes_on_the_results": {"notes": ["Elastic constants in GPa (atoms relaxed under strains of about 2%, x along a and y in the plane of a and b): C₁₁ = 508, C₁₂ = 176, C₁₃ = 167, C₃₃ = 429, C₄₄ = 217.", "A polycrystal, by Hill's mean: bulk modulus 273 GPa, shear modulus 180 GPa, Young's modulus 443 GPa, Poisson's ratio 0.23.", "A strain moves atoms by up to 0.06 Å, so a constant may depend on the strain's size.", "With 64 k-points on the coarse mesh in place of 49, the bulk and shear moduli are 273 and 180 GPa, and single strains' stiffnesses move by up to 2%.", "Held at HSE06+D3's lattice and not its own, and with its atoms relaxed, r²SCAN+rVV10 gives a bulk modulus of 290 GPa and a shear modulus of 176 GPa."], "on_the_method": {"caveats": ["With 64 k-points on the coarse mesh in place of 49, the bulk and shear moduli are 273 and 180 GPa, and single strains' stiffnesses move by up to 2%."]}}, "run_times": {"this_calculation": ["r²SCAN+rVV10 relaxation in a fixed cell for the elastic constants, 5 runs (16 atoms, 1,083 k-points): from 22 s (6 steps) to 2.9 min (5 steps) on 16 vCPUs, summing to 6.8 min.", "HSE06+D3 relaxation in a fixed cell for the elastic constants, 4 runs (16 atoms, 49 k-points): from 58 s (5 steps) to 2.0 min (6 steps) on 16 vCPUs (AMD EPYC), summing to 6.1 min.", "r²SCAN+rVV10 single point for the elastic constants, 8 runs (16 atoms): from 5 s (64 k-points) to 17 s (49 k-points) on 4 vCPUs, summing to 81 s.", "r²SCAN+rVV10 single point for the elastic constants, 4 runs (16 atoms, 1,083 k-points): 5 to 16 s each on 16 vCPUs (AMD EPYC), summing to 40 s.", "HSE06+D3 single point for the elastic constants, 4 runs (16 atoms, 64 k-points): 25 to 82 s each on 16 vCPUs, summing to 3.3 min.", "Together these used 4.6 vCPU-hours."]}}